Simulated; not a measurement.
{"formula": "DyPdAl", "space_group": "Pnma", "property": "optical response and colour of a metal", "method": {"name": "r²SCAN", "program": "our DFT code", "known_error": "In our tests on 21 metals, its reflectance near 633 nm missed the measured one by 4 percentage points in the median, but by 19 to 28 in copper, TiN and AuAl₂, and in an earlier test by 38 in VN."}, "notes": ["The spectrum is that of independent particles, without local fields or spin–orbit coupling. The free electrons' damping isn't calculated, but taken as 0.1 eV. The transitions between bands are smeared by 0.1 eV, and their lifetimes, which would smooth peaks and dips, are left out.", "A reflectance is a flat surface's at normal incidence, and the colour is that of its mirror reflection in daylight. They and ε are means over polarisations. The film is free-standing and has that mean ε, and the sunlight is AM1.5G. The sphere is far smaller than the wavelength, and a value for a range is a mean over photon energy.", "The 4f electrons of Dy are held in the core, so every transition from or to them is missing.", "The lowest plasmon is taken as the first energy at which ε₁ rises through zero with an ε₂ under 2, or under 5 if that zero is sharp. The strongest peak of energy loss can lie far higher. Over 8 eV ε₁ often grazes zero, so the plasmon can be many eV wide, and another zero could have counted. Its energy hasn't been tested against measurement.", "The remaining notes are on the crystal's structure and ground state.", "Dy is calculated as trivalent, with its 4f electrons held in the core, so their moment and levels are left out. Its PAW file is pslibrary's, regenerated with an added f projector that was set by agreement with VASP."], "caution": "The crystal's structure or ground state is in some doubt; see the notes after the results.", "structure": {"cell": {"a": 6.872, "b": 4.429, "c": 7.732}, "sites": [["Dy", "4c", 0.0349, 0.25, 0.1793], ["Pd", "4c", 0.271, 0.25, 0.881], ["Al", "4c", 0.1416, 0.25, 0.5619]], "relaxed_in": "r²SCAN", "starting_structure": "a calculated one from the Materials Project"}, "values": {"unscreened_plasma_energy_of_free_electrons_eV": 3.57, "least_unscreened_plasma_energy_over_polarisations_eV": 2.84, "polarisation_of_plasmon_and_onset": "along b", "lowest_plasmon_eV": 14.32, "interband_onset_eV": null, "reflectance_percent": {"450 nm": 54, "550 nm": 58, "633 nm": 59, "650 nm": 60}, "permittivity_at_633_nm": {"ε1": -3.3, "ε2": 18}, "interband_ε2": {"0.5 eV": 45, "0.75 eV": 36, "1 eV": 38, "1.25 eV": 36, "1.5 eV": 30, "2 eV": 18, "3 eV": 8.8, "5 eV": 7.7}, "plasmonic_quality_−ε1/ε2_at_633_nm": 0.18, "colour_CIELAB": {"L*": 81, "a*": 0, "b*": 4, "C*": 4}, "sunlight_absorbed_by_an_opaque_piece_percent": 40, "daylight_through_a_10_nm_film_percent": 25, "width_of_hyperbolic_range_eV": 0.0, "absorption_of_a_small_sphere_in_water_um2_per_um3": {"400 to 700 nm": 20, "700 to 1350 nm": 4.5}, "mean_interband_ε2_from_800_to_2500_nm": 36}, "ground_state": {"method": "r²SCAN", "program": "our DFT code", "energy_above_hull_meV_per_atom": 0, "magnetic_order_without_4f_moments": "none"}, "notes_on_the_results": {"notes": ["The free electrons' plasma energy is 3.57 eV (3.7 along a, 4.1 along b and 2.8 along c). The plasmon is given for light polarised along b, where the crystal conducts best. That polarisation's ε₁ first rises through zero at 1.08 eV, but with an ε₂ of 28 that is too damped to count as a plasmon. The lowest zero that is sharp, or has little loss, is the plasmon at 14.32 eV.", "For light polarised along b, the ε₂ of the transitions between bands is already over 1 at 0.3 eV, the lowest energy that is looked at, so no onset is given. A clear window, in which it stays under 1 just above the plasmon, is looked for only where the plasmon lies under 5 eV.", "At 633 nm, by axis, ε is −13 + 17i along a, −3.7 + 13i along b and 7.0 + 25i along c. Depending on the polarisation, it reflects 69% along a, 53% along b and 53% along c, a contrast of 16 points.", "The absorption of a small sphere of it in water has no strong, clear peak between 0.5 and 5 eV, but rises to 61 μm² per μm³ by 5 eV. The sphere's plasmon needs ε₁ near −3.5 and a small ε₂.", "From 3.12 eV to 5.08 eV, ε₁ is negative for one polarisation and positive for another, and that is the widest of several such stretches. But to count as hyperbolic it has to be larger in size than ε₂ in both, and no such range is 0.05 eV wide. Within that stretch it comes nearest at 3.59 eV, where ε is 0.54 + 9.1i along a, 2.0 + 6.4i along b and −2.2 + 7.3i along c.", "The remaining notes are on the crystal's structure and ground state.", "Learned potentials relaxed some other structures of this formula and put them higher, and DFT didn't calculate them, so one may still be lower."]}, "run_times": {"this_property": ["Our DFT code, r²SCAN single point with independent-particle optics (12 atoms, 240 k-points, 108 empty bands): 64 min on 4 vCPUs (AMD EPYC)."]}}